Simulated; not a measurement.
{"formula": "InGeTe3", "space_group": "P-31m", "property": "band gap's change with temperature", "method": {"name": "the non-adiabatic theory of Allen, Heine and Cardona, with r²SCAN's electrons and harmonic phonons from displaced atoms in a supercell", "program": "VASP 6.6.1, with our DFT code for the Born charges and the electronic permittivity; UPET 0.3.1 for the learned potentials; phonopy 4.13.0 to test the phonons; and our own scripts for the force constants, the longest polar waves and Fröhlich's estimate", "known_error": "In our tests on tetrahedral group IV, III–V and II–VI semiconductors, 12 slopes near 300 K were typically 12% off measurement, mostly too gentle, and 15 zero-point shifts 40% off (most against the values in Miglio et al., arXiv:2011.12765), mostly too large in size, but other crystals may err far more: in LiH the method missed nearly all of the gap's measured fall from 0 to 300 K."}, "notes": ["Each shift, and each change of the cell, is from the static crystal, whose atoms are at rest. A band edge's shift is positive upward in energy. The edges' wave vectors are the ground state's, and a real or warm crystal may order its valleys otherwise. Excitons, spin–orbit coupling and the phonons' anharmonicity are left out.", "Any expansion would have been doubtful here, as the learned potential that gives it has no dispersion, which layers, chains and molecules need.", "The phonons were calculated in one supercell, of 120 atoms and with one wave vector for its electrons, and interpolated to a mesh of 10×10×12, with a correction for longer polar waves.", "With Te, spin–orbit coupling can change an edge and its shift.", "The vibrations are calculated without rVV10, in the cell that was relaxed with it.", "In our tests on layered HfS₂ and MoSe₂, the gap's fall from 0 to 300 K at a fixed lattice was a fifth and a half of the measured one (PMC9502516 and PMC8978178), and the expansion made both misses larger.", "Fröhlich's binding, αħω, is what the field of the polar phonons alone would give a carrier at its band edge, and is only for comparison. Its mass is the square of the mean of √m over directions and over the edge's bands, a polar phonon's energy from the edge.", "The remaining notes are on the crystal's structure and ground state.", "Without spin–orbit coupling, a narrow gap in r²SCAN+rVV10 of a compound of Sb, Te, Hg or Tl can be too wide as well as too narrow.", "With spin–orbit coupling a gap in r²SCAN+rVV10 is usually too narrow, so it needn't be nearer the real one than the gap without."], "caution": "Some of these results are doubtful; see the notes after them.", "structure": {"cell": {"a": 7.145, "c": 7.215}, "sites": [["In", "2c", "1/3", "2/3", 0], ["Ge", "2e", 0, 0, 0.1667], ["Te", "6k", 0.3468, 0, 0.2639]], "relaxed_in": "r²SCAN+rVV10", "starting_structure": "a calculated one, made by putting other elements into a structure from the Materials Project or the Crystallography Open Database and relaxing it with the learned potential PET-OMat"}, "values": {"slope_at_300_K_meV_per_K": null, "zero_point_shift_meV": null, "shift_at_300_K_meV": null, "change_from_0_to_300_K_meV": null, "band_gap_at_300_K_in_r²SCAN+rVV10_eV": null, "by_vibrations_at_a_fixed_lattice": {"slope_at_300_K_meV_per_K": -0.19, "zero_point_shift_meV": -31, "shift_at_300_K_meV": -74}, "valence_edge_at_a_fixed_lattice": {"at": "A", "slope_at_300_K_meV_per_K": 0.16, "zero_point_shift_meV": 19, "shift_at_300_K_meV": 56}, "conduction_edge_at_a_fixed_lattice": {"at": "Γ", "slope_at_300_K_meV_per_K": -0.03, "zero_point_shift_meV": -12, "shift_at_300_K_meV": -17}, "frohlich_coupling": {"hole": 0.6, "electron": 0.52}, "frohlich_binding_meV": {"hole": 10, "electron": 8}, "frohlich_mass_m_e": {"hole": 0.56, "electron": 0.4}, "mean_electronic_permittivity": 11.8, "mean_static_permittivity": 18.1, "mean_polar_phonon_meV": 16, "mean_phonon_meV": 14, "rms_displacement_along_one_axis_pm": {"Ge": {"0 K": 4.4, "300 K": 11.6}, "In": {"0 K": 4.6, "300 K": 13.9}, "Te": {"0 K": 4.2, "300 K": 12.3}}}, "ground_state": {"method": "r²SCAN+rVV10", "program": "our DFT code", "energy_above_hull_meV_per_atom": 0, "band_gap_eV": 0.73, "band_gap_with_spin_orbit_eV": 0.49, "magnetic_order": "none"}, "notes_on_the_results": {"notes": ["The thermal expansion is left out, since in the learned potential PET-OMAD, which relaxes the structure in place of DFT, some modes change so steeply with strain that the approximation fails by 300 K, as it does near a soft mode or in a very anharmonic crystal.", "Taken at face value it gives a mean linear coefficient of −4.0 × 10⁻⁶/K.", "Without the expansion there are no totals, and the values at a fixed lattice aren't those of a real crystal.", "Halving that mesh moves the shifts at 0 and 300 K by 12 and 0 meV, and the slope by 0.05 meV/K.", "Another valley lies close to the valence edge, and may shift differently.", "In a first supercell, of 60 atoms, a phonon branch came out imaginary or nearly so between the calculated wave vectors, so the run was repeated in one of 120 atoms, whose result this is.", "In the first supercell the gap's shifts at a fixed lattice, at 0 and 300 K, were −31 and −110 meV, with a slope of −0.309 meV/K, and may be far off.", "In VASP's runs for the vibrations, the gap between the wave vectors of the ground state's edges is 0.76 eV before any shift.", "The modes that slide and bend the layers are therefore rough, and so is the slope, which they feed."]}, "run_times": {"this_property": ["Our DFT code, r²SCAN single point (10 atoms, 81 k-points): 13 s on 4 vCPUs (AMD EPYC).", "Our DFT code, r²SCAN DFPT permittivity and Born charges with their ground state (10 atoms, 81 k-points, further k-points of its own for the field's response): 45 s on 16 vCPUs (AMD EPYC).", "The learned potential PET-OMAD, relaxation, and quasi-harmonic phonons in supercells (10-atom unit cell): 44 s on 4 vCPUs (Intel Xeon).", "Our DFT code, r²SCAN+rVV10 single point with band energies, 4 runs (10 atoms, 81 k-points): from 13 s (bands at 12 k-points) to 19 s (bands at 21 k-points) on 4 vCPUs (AMD EPYC), summing to 60 s."]}}